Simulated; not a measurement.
{"formula": "BaAu2GeSe3S", "space_group": "P1", "property": "Mössbauer parameters", "of": {"nucleus": "197Au"}, "method": {"name": "r²SCAN+rVV10", "program": "dft", "known_error": "Those of linear gold(I) were 11 to 38% too small, and those of square-planar gold(III) up to 1.9 mm/s off, most of all where the measured one is near zero."}, "notes": ["Spin–orbit coupling is left out, which can move the gradients at and beside Au. In our tests it moved some heavy elements' by next to nothing, and Bi's in Bi₂Se₃ by over half."], "caution": "The crystal's structure or ground state is in some doubt; see the notes after the results.", "structure": {"cell": {"a": 6.605, "b": 6.539, "c": 6.601, "alpha": 77.55, "beta": 59.74, "gamma": 60.65}, "sites": [["Ba", "1a", 0, 0, 0], ["Au", "1a", 0.4775, 0.3375, 0.6877], ["Au", "1a", 0.5014, 0.6854, 0.3264], ["Ge", "1a", -0.0007, 0.5015, 0.5115], ["Se", "1a", 0.3769, 0.4917, 0.1614], ["Se", "1a", 0.6251, 0.849, 0.5204], ["Se", "1a", 0.9589, 0.1625, 0.5011], ["S", "1a", 0.0226, 0.508, 0.8376]], "relaxed_in": "r²SCAN+rVV10", "starting_structure": "a calculated one from the Open Quantum Materials Database"}, "values": {"sites": {"Au1": {"isomer_shift_mm_per_s": null, "quadrupole_splitting_mm_per_s": -4.39, "Vzz_1e21_V_per_m2": -41.4, "asymmetry": 0.07, "Vzz_axis": "along its bonds to S and Se"}, "Au2": {"isomer_shift_mm_per_s": null, "quadrupole_splitting_mm_per_s": -4.3, "Vzz_1e21_V_per_m2": -40.5, "asymmetry": 0.08, "Vzz_axis": "towards a neighbouring Se"}}}, "ground_state": {"method": "r²SCAN+rVV10", "program": "dft", "energy_above_hull_meV_per_atom": 25, "magnetic_order": "none"}, "notes_on_the_results": {"notes": ["The parameters are for atoms at rest. Velocities are for the γ ray of 77.3 keV. The splitting has the sign of eQVzz, for the ground level's tabulated quadrupole moment Q of +547 mb (Stone, IAEA, INDC(NDS)-0833, 2021). A site's number counts its element's sites in the structure's order.", "At Au1 the isomer shift comes out as +1.54 mm/s.", "At Au2 the isomer shift comes out as +1.66 mm/s.", "By Löwdin's projections in the DFT code, Au1's d orbitals hold 9.71 electrons, and dxy + dx²−y² − (dxz + dyz)/2 − dz² is +0.19, with z along the axis of Vzz; Au2's d orbitals hold 9.72 electrons, and dxy + dx²−y² − (dxz + dyz)/2 − dz² is +0.18, with z along the axis of Vzz. These counts move charge from anions to cations, so they compare only between sites with like neighbours, and to about 0.03 electron. A positive imbalance makes Vzz more positive, but uneven p orbitals, which aren't counted, often outweigh it.", "The isomer shift is against a source in Pt, from the density at the nucleus by a straight line that is fitted to the measured shifts of 12 sites. It misses those by nearly a fifth of their range, so the shift isn't given as a value.", "The remaining notes are on the crystal's structure and ground state.", "At its size, the gap in r²SCAN+rVV10 is typically 20 to 40% too narrow, by our tests, and can be under half the real one."]}, "run_times": {"this_property": ["r²SCAN+rVV10 single point with electric field gradients (8 atoms, 6×6×6 k-mesh): 1.8 min on 4 vCPUs (Intel Xeon).", "r²SCAN+rVV10 single point (8 atoms, 6×6×6 k-mesh): 28 s on 16 vCPUs (AMD EPYC).", "Together these used 15 vCPU-minutes."]}}